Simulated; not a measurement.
{"formula": "NaAlSi2O6", "space_group": "C2/c", "property": "electric field gradients and quadrupole couplings", "method": {"name": "r²SCAN", "program": "dft", "known_error": "In our tests on 74 crystals, 83 quadrupole couplings of various elements lay typically 10% from the measured ones, and within 25% four times in five, though small ones can be far off."}, "notes": ["The gradients are for atoms at rest. Vzz is the tensor's principal value of largest size. A coupling is the size of eQVzz/h, for the isotope's tabulated quadrupole moment Q (Stone, IAEA, INDC(NDS)-0833, 2021). A site's number counts its element's sites in the structure's order.", "The remaining notes are on the crystal's structure and ground state.", "The gap in r²SCAN is typically 20 to 30% too narrow, by our tests."], "caution": "Some of these results are doubtful; see the notes after them.", "structure": {"cell": {"a": 9.431, "b": 8.562, "c": 5.228, "beta": 107.63}, "sites": [["Na", "4e", 0, 0.1995, 0.25], ["Al", "4e", 0, 0.5936, 0.25], ["Si", "8f", 0.2093, 0.0936, 0.7716], ["O", "8f", 0.1092, 0.4237, 0.1284], ["O", "8f", 0.1385, 0.2635, 0.7055], ["O", "8f", 0.1463, 0.0075, 0.9935]], "relaxed_in": "r²SCAN", "starting_structure": "a measured one from the Crystallography Open Database"}, "values": {"sites": {"Na": {"Vzz_1e21_V_per_m2": 1.37, "asymmetry": 0.23, "isotope": "23Na", "quadrupole_coupling_size_MHz": 3.46, "highest_NQR_line_MHz": 1.74}, "Al": {"Vzz_1e21_V_per_m2": -0.34, "asymmetry": 0.92, "Vzz_axis": "at 43° to its shortest bond (to O)", "isotope": "27Al", "quadrupole_coupling_size_MHz": 1.21, "highest_NQR_line_MHz": 0.324}, "Si": {"Vzz_1e21_V_per_m2": -3.24, "asymmetry": 0.2}, "O1": {"Vzz_1e21_V_per_m2": -5.49, "asymmetry": 0.97, "isotope": "17O", "quadrupole_coupling_size_MHz": 3.4, "highest_NQR_line_MHz": 0.903}, "O2": {"Vzz_1e21_V_per_m2": 7.18, "asymmetry": 0.05, "isotope": "17O", "quadrupole_coupling_size_MHz": 4.44, "highest_NQR_line_MHz": 1.33}, "O3": {"Vzz_1e21_V_per_m2": 8.51, "asymmetry": 0.17, "isotope": "17O", "quadrupole_coupling_size_MHz": 5.27, "highest_NQR_line_MHz": 1.57}}}, "ground_state": {"method": "r²SCAN", "program": "dft", "energy_above_hull_meV_per_atom": 0, "magnetic_order": "none"}, "notes_on_the_results": {"notes": ["By Löwdin's projections, Al's p orbital along the axis of Vzz holds 0.42 electrons, and the two across it 0.42 each on average. These counts move charge from anions to cations, so they compare only between sites with like neighbours, and to about 0.03 electron. In our tests an imbalance of under 0.2 electron followed the gradient poorly.", "Where the asymmetry is near 1, Vzz's sign and axis say little.", "The remaining notes are on the crystal's structure and ground state.", "Learned potentials relaxed some other structures of this formula and put them higher, and DFT didn't calculate them, so one may still be lower."]}, "run_times": {"this_property": ["r²SCAN single point with electric field gradients (20 atoms, 196 k-points): 5 s on 16 vCPUs (AMD EPYC).", "r²SCAN single point (20 atoms, 196 k-points): 8 s on 16 vCPUs (AMD EPYC).", "Together these used 3.5 vCPU-minutes."]}}